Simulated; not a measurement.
{"formula": "AgAuSe", "space_group": "P2_1", "property": "lattice thermal conductivity", "of": {"temperature_K": 600}, "method": {"name": "the phonons' Boltzmann equation with three-phonon, four-phonon and isotope scattering but none by electrons, and wave-like tunnelling between branches, on forces from r²SCAN+rVV10", "program": "The DFT code, phono3py 4.13 and FourPhonon 1.3, with our own scripts for the force constants", "known_error": "In our tests near 300 K, some in PBEsol, crystals that were too anharmonic for this method or had imaginary modes came out at 0.3 to 4 times the measured value."}, "notes": ["The crystal is taken as perfectly ordered, and any mixing of its elements on one kind of site, as in a solid solution, would usually lower the conductivity, and greatly if their masses differ widely.", "The supercells' electrons are smeared by 0.2 eV, which weakens any anomaly that comes from the Fermi surface.", "Wavevectors q are in the reciprocal axes of the conventional cell.", "The values leave out spin–orbit coupling.", "The remaining notes are on the crystal's structure and ground state.", "r²SCAN+rVV10 puts Cu's and Ag's filled d levels too high, so such a compound's gap is typically 0.6 to 1.1 eV too narrow, and can close."], "caution": "Some of these results are doubtful; see the notes after them.", "values": {"conductivity_W_per_m_K": null}, "structure": {"cell": {"a": 4.4, "b": 5.656, "c": 5.519, "beta": 98.65}, "sites": [["Ag", "2a", 0.0302, 0, 0.4419], ["Au", "2a", 0.0031, 0.8611, 0.9463], ["Se", "2a", 0.3564, 0.653, 0.2759]], "relaxed_in": "r²SCAN+rVV10", "starting_structure": "a calculated one from the Alexandria database"}, "ground_state": {"method": "r²SCAN+rVV10", "program": "dft", "energy_above_hull_meV_per_atom": 59, "magnetic_order": "none"}, "notes_on_the_results": {"notes": ["The conductivity isn't settled, since in displacements as large as thermal motion's at 600 K the cubic forces are 35.0% of the harmonic ones, and we trust force constants of the lattice at rest only up to 30%. The fitted force constants give no imaginary phonon.", "Its phonons' widths are on average 17.2% of their frequencies, counting none as over 100%, where we trust this perturbation theory only up to 8%. Without four-phonon scattering, whose calculated rates are unsure once they are so high, the mean width would be 9.9%. The solution itself came to 0.41 W/(m K), as a mean over directions. That and the figures below may be far off, and count as no values. In our tests, crystals that were too anharmonic mostly came out at 0.4 to 0.9 times their measured conductivities, but CuI at 4 times. The force constants were fitted to the forces in 244 randomly displaced supercells, without the long-range forces of Born charges, which need a gap.", "By direction, the solution came to 0.22 W/(m K) along a, 0.52 along b and 0.47 along c.", "In r²SCAN+rVV10 the crystal has no gap, or one of under 0.1 eV. Heat that electrons carry, which is most of a good metal's, is left out, and so is their scattering of phonons. In our test, InAs, InSb and black phosphorus, whose calculated gaps are under 0.1 eV, came within 13% of their measured conductivities. Cu, TiC and θ-TaN came within 15% of the lattice's part in published calculations that have that scattering, but W was 4 times as high. Al was about 2 to 3.5 times as high as published even without it. TiN, HfN, TaC and NbC, which were checked for their high values, were 4 to 9 times as high as published lattice parts.", "The heat capacity is 1.82 MJ/(m³ K). In displacements as large as classical thermal motion's, the cubic forces are 35% of the harmonic ones. The strongest bonds set that figure, which says little of a loosely held atom. Over all the modes, most of which carry little heat, the phonons' widths are on average 17.2% of their frequencies, and would be 9.9% without four-phonon scattering. Four-phonon collisions make 35% of the scattering of those that carry the heat.", "Half of the heat is carried by phonons below 25 cm⁻¹, and nine tenths below 149, in a spectrum that reaches 237. Half is carried by free paths of over 2.5 nm, in modes that hold 1.8% of the heat capacity. Half is carried by phonons that are faster than 1.1 km/s, and half by those that live longer than 2.3 ps. These medians follow whichever modes still carry the heat, so more scattering can raise them. Those figures are of the mean over directions. In the worst one, half of the heat is carried by modes that hold 0.26% of the heat capacity, and the carriers' velocities have a median component that way of 0.81 km/s, and their lifetimes a median of 6.0 ps. In the best, those are 2.3%, 0.92 km/s and 1.1 ps.", "By frequency, in steps of 20 cm⁻¹ from zero, the shares of the heat are 38, 27, 13, 4, 4, 2, 0, 4 and 3%, with 5% above 180. By branch, counted from the lowest at each wavevector, the first 6 carry 27, 24, 14, 2, 5 and 6%, and the other 12 together 21%.", "These are the 8 modes with the largest shares of the heat on this mesh of 2,145 wavevectors, each with its number of equivalent wavevectors, its frequency, speed and lifetime, and their joint share: branch 2 at q = (1/15, 0, 0), ×2, 6 cm⁻¹, 1.2 km/s, 56 ps, 1.9%; branch 2 at q = (1/15, 1/11, 0), ×4, 11 cm⁻¹, 2.0 km/s, 11 ps, 1.6%; branch 3 at q = (1/15, 0, 0), ×2, 10 cm⁻¹, 2.0 km/s, 16 ps, 1.5%; branch 3 at q = (1/15, 1/11, 0), ×4, 18 cm⁻¹, 2.8 km/s, 4.9 ps, 1.4%; branch 2 at q = (0, 0, 1/13), ×2, 9 cm⁻¹, 1.9 km/s, 17 ps, 1.3%; branch 1 at q = (1/15, 1/11, −1/13), ×4, 10 cm⁻¹, 1.4 km/s, 18 ps, 1.2%; branch 1 at q = (0, 1/11, 0), ×2, 5 cm⁻¹, 0.98 km/s, 52 ps, 1.2%; branch 1 at q = (1/15, 0, 0), ×2, 5 cm⁻¹, 0.94 km/s, 60 ps, 1.2%. The modes nearest Γ also stand for the longer waves that the mesh misses, so their shares, and those of the lowest frequencies, depend on the mesh. The four-phonon rates are sampled at random, so the lifetime and share of a mode that is scattered mostly that way can be far off.", "It would be 38% higher without four-phonon scattering, the same with one isotope of each element, and the same by relaxation times. Tunnelling between modes gives 42% of it, or 0.17 W/(m K), which is left out of the shares of the heat above. Our own correction for the longest sound waves, which phono3py's mesh samples poorly, gives 6% of the conductivity. In grains of 100 nm, whose walls scatter every phonon, it is 0.39 W/(m K), or 95% as much. That includes 0.17 W/(m K) of tunnelling, which was calculated again with the walls' scattering added to the modes' widths. Of the heat in those grains, tunnelling aside, half is carried below 27 cm⁻¹ and nine tenths below 153, and the lowest three branches carry 63%. With tunnelling, the conductivity within such a grain is 0.20 W/(m K) along a, 0.50 along b and 0.45 along c. Tunnelling isn't calculated again for the mean values without four-phonon scattering and with one isotope of each element, but is held at 0.17 W/(m K).", "By the fitted force constants, the lowest optical mode at Γ is 34 cm⁻¹, with 81% of its kinetic energy on Ag and 15% on Au; and the lowest mode of the waves that double the cell, at q = (0, 0, 1/2), is 21 cm⁻¹, moving the atoms mostly along a, with 70% of its kinetic energy on Ag and 26% on Se. Under 40 cm⁻¹ the fit can be off by tens of cm⁻¹, and can hide a weak instability. A mode can be low because its atoms are heavy, so these shares needn't show which atom is held most loosely.", "At 600 K its phonons are strongly damped. Heat then also shifts their frequencies, which is left out, and can change the value by a third or more.", "A separate calculation of its harmonic spectrum, by frozen waves, found no imaginary mode at its own wavevectors.", "The remaining notes are on the crystal's structure and ground state.", "Another structure of this formula, one from Alexandria in space group C2/m, lies 37 meV per atom below the crystal."]}, "run_times": {"this_property": ["Drawing of randomly displaced supercells: 1 s on 4 vCPUs (AMD EPYC).", "r²SCAN+rVV10 single point, 248 runs: from 13 s (24 atoms, 32 k-points) to 96 s (24 atoms, 45 k-points) on 16 vCPUs, summing to 2.2 h.", "phono3py and FourPhonon, phonon Boltzmann transport with three-phonon scattering and randomly sampled four-phonon processes, after a fit of force constants to given forces (6 atoms, 2,145 three-phonon q-points): 5.4 min on 16 vCPUs (Intel Xeon).", "Together these used 37 vCPU-hours."]}}